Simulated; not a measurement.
{"formula": "Ga3Cl7", "space_group": "Pna2_1", "property": "surface energy and band edges", "of": {"face": "(0 1 0)", "termination": "half a plane of Cl, with Cl at 0.51 Å beneath it as cut"}, "method": {"name": "r²SCAN+rVV10 on a slab", "program": "dft"}, "notes": ["The cut leaves half of one plane on each side, and a face that ends in a whole plane can have very different values.", "The cut breaks 3.3 Ga–Cl (2.16 to 2.86 Å) bonds per nm², for the two new faces together.", "The slab is bare and stoichiometric. A learned potential (PET-OMat) chose its cut and starting positions, from which r²SCAN+rVV10 relaxed it, with its middle held.", "The remaining notes are on the crystal's structure and ground state.", "The gap of a halide in r²SCAN+rVV10 is typically 25 to 35% too narrow, by our tests."], "caution": "Some of these results are doubtful; see the notes after them.", "structure": {"cell": {"a": 11.651, "b": 8.671, "c": 10.446}, "sites": [["Ga", "4a", 0.0956, 0.1376, 0], ["Ga", "4a", 0.1151, 0.6217, 0.1088], ["Ga", "4a", 0.1757, 0.0741, 0.345], ["Cl", "4a", 0.0011, 0.8067, 0.1621], ["Cl", "4a", 0.0177, 0.1797, 0.28], ["Cl", "4a", 0.0324, 0.4555, -0.0175], ["Cl", "4a", 0.1542, 0.8713, 0.465], ["Cl", "4a", 0.2161, 0.5235, 0.2586], ["Cl", "4a", 0.2064, 0.545, 0.6886], ["Cl", "4a", 0.2427, 0.7522, -0.022]], "relaxed_in": "r²SCAN+rVV10", "starting_structure": "a measured one from the Crystallography Open Database", "slab": {"atoms": 120, "thickness_A": 26.0, "surface_cell": {"a": 10.45, "b": 11.65, "gamma": 90.0}}}, "values": {"surface_energy_J_per_m2": null, "ionisation_energy_eV": null, "electron_affinity_eV": null}, "ground_state": {"method": "r²SCAN+rVV10", "program": "dft", "energy_above_hull_meV_per_atom": 14, "magnetic_order": "none"}, "notes_on_the_results": {"notes": ["More than 3.5 Å below the face, neighbouring atoms move 0.5 Å against each other as the slab relaxes, so it may no longer be a piece of this crystal. So its figures are unreliable, and none is given as a value.", "The remaining notes are on the crystal's structure and ground state.", "The crystal's relaxation moved far from the starting structure.", "Its volume ends 5% smaller than in the measured structure from which it began, which is beyond the usual error."], "on_the_method": {"known_error": "None applies, since it gives no value."}}, "run_times": {"this_property": ["The learned potential PET-OMat, first guess at the structure, which DFT may not use (40 atoms): 12 s on 4 vCPUs (Intel Xeon).", "The learned potential PET-OMat, screening and relaxations of candidate slabs, 4 runs (at most 128 atoms): from 2.1 min (1 face) to 11 min (13 faces) on 16 vCPUs (AMD EPYC), summing to 20 min.", "r²SCAN+rVV10 relaxation in a fixed cell, 7 runs (4 k-points, cell with vacuum): from 15 s (40 atoms, 6 steps) to 5.5 min (120 atoms, 9 steps) on 16 vCPUs, summing to 18 min.", "r²SCAN+rVV10 single point, 14 runs: from 17 s (40 atoms, 16 k-points) to 2.0 min (80 atoms, 6 k-points, cell with vacuum) on 16 vCPUs, summing to 11 min.", "r²SCAN+rVV10 single point with band energies, 4 runs: from 11 s (40 atoms, 8 k-points, bands at 1 k-point) to 7.8 min (120 atoms, 4 k-points, bands at 14 k-points, cell with vacuum) on 16 vCPUs (Intel Xeon), summing to 17 min.", "HSE06 single point with band energies (40 atoms, 4 k-points, bands at 1 k-point): 26 s on 32 vCPUs (Intel Xeon).", "HSE06 single point (40 atoms, 4 k-points, cell with vacuum): 1.8 min on 16 vCPUs (Intel Xeon).", "Together these used 18 vCPU-hours.", "These runs were for 6 cuts of its faces together."]}}